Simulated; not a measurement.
{"formula": "Sr8Sb5S", "space_group": "I-4", "property": "Mössbauer parameters", "of": {"nucleus": "121Sb"}, "method": {"name": "r²SCAN+rVV10", "program": "dft", "known_error": "In our tests its isomer shifts missed 16 measured ones by 0.5 mm/s on average, and its quadrupole couplings missed 83 measured ones of various elements, three of them Sb's, by 10% in the median."}, "notes": ["The parameters are for atoms at rest. Velocities are for the γ ray of 37.13 keV. The coupling is eQVzz, for the ground level's tabulated quadrupole moment Q of −543 mb (Stone, IAEA, INDC(NDS)-0833, 2021). A site's number counts its element's sites in the structure's order.", "The isomer shift is against InSb, from the density at the nucleus by a straight line that is fitted to the measured shifts of 16 sites. In our tests that line put InSb itself at +0.47 mm/s, and not at zero. How well it ranks similar crystals hasn't been tested.", "Spin–orbit coupling is left out, which can move the gradients at and beside Sb. In our tests it moved some heavy elements' by next to nothing, and Bi's in Bi₂Se₃ by over half."], "caution": "Some of these results are doubtful; see the notes after them.", "values": {"sites": {"Sb1": {"isomer_shift_mm_per_s": 1.09, "quadrupole_coupling_mm_per_s": -1.38}, "Sb2": {"isomer_shift_mm_per_s": 1.23, "quadrupole_coupling_mm_per_s": -3.3, "Vzz_1e21_V_per_m2": 7.53, "asymmetry": 0.42, "Vzz_axis": "at 83° to its shortest bond (to Sr)"}}, "mean_isomer_shift_mm_per_s": 1.21}, "structure": {"cell": {"a": 9.783, "c": 9.93}, "sites": [["Sr", "8g", 0.0659, 0.1913, 0.2981], ["Sr", "8g", 0.0763, 0.323, 0.9426], ["Sb", "2a", 0, 0, 0], ["Sb", "8g", 0.1266, 0.2514, 0.6212], ["S", "2c", 0, 0.5, 0.25]], "relaxed_in": "r²SCAN+rVV10", "starting_structure": "a calculated one from the Alexandria database"}, "ground_state": {"method": "r²SCAN+rVV10", "program": "dft", "energy_above_hull_meV_per_atom": 41, "magnetic_order": "none"}, "notes_on_the_results": {"notes": ["At Sb1, a coarser mesh of k-points changes the quadrupole coupling by 0.35 mm/s.", "So its gradient, in 10²¹ V/m², isn't given as a value: Vzz = +3.14 along c and η = 0.", "By Löwdin's projections, Sb1's valence shell holds 1.47 s and 3.94 p electrons, of which the p orbital along the axis of Vzz holds 1.31 electrons, and the two across it 1.31 each on average; Sb2's valence shell holds 1.46 s and 3.96 p electrons, of which the p orbital along the axis of Vzz holds 1.29 electrons, and the two across it 1.34 each on average. These counts move charge from anions to cations, so they compare only between sites with like neighbours, and to about 0.03 electron. In our tests an imbalance of under 0.2 electron followed the gradient poorly. In a few test crystals an s electron was worth about −19 mm/s of shift, and a p electron +1.", "The remaining notes are on the crystal's structure and ground state.", "The ground state's Fermi level lies about 0.4 eV below a gap of about 1.5 eV, with 1 hole between them for every 14 atoms."]}, "run_times": {"this_property": ["r²SCAN+rVV10 single point with electric field gradients, 2 runs (14 atoms): 19 s (192 k-points) and 31 s (500 k-points) on 16 vCPUs (AMD EPYC).", "r²SCAN+rVV10 single point (14 atoms, 192 k-points): 24 s on 16 vCPUs (AMD EPYC).", "Together these used 20 vCPU-minutes."]}}